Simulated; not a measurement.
{"defect": "a vacancy of Ga", "place": "7.8 Å into the In₀.₅Ga₀.₅P from interface 1, the (001) interface of GaAs under In₀.₅Ga₀.₅P", "stack": "In₀.₅Ga₀.₅P on GaAs(001)", "series": ["the Ga vacancy in a stack of In₀.₅Ga₀.₅P on GaAs(001), by its depth at interface 1, the (001) interface of GaAs under In₀.₅Ga₀.₅P"], "model": "The clean cell has 192 atoms and is 11.3 × 11.3 Å in the plane. It repeats 18 Å of GaAs and 16 Å of In₀.₅Ga₀.₅P, with no vacuum. The cell is a coherent (001) superlattice of 18 Å of GaAs and 16 Å of In₀.₅Ga₀.₅P, with GaAs's r²SCAN lattice constant in the plane (a = 5.668 Å). The In₀.₅Ga₀.₅P is compressed by 0.2%. An alloy is ordered, so that each site's four neighbours have their sublattice's mean composition, and its band edges differ somewhat from a random one's. Both interfaces have Ga–P bonds. It was built from the ideal lattices, and r²SCAN relaxed its atoms and its period.", "method": "Plane-wave PAW DFT in our DFT code, with waves that fade out about a cutoff of 510 eV and end at 561, the one k-point (¼, ¼, ¼) and 0.01 eV of Gaussian smearing. The meta-GGA r²SCAN and the screened hybrid HSE06 each relaxed all the atoms, at a fixed lattice. The learned potential PET-MAD, which knows no charge, relaxed 70 starts near this site and proposed 32 forms. Rough neutral single points, and then the relaxed states' orbitals, suggested which charges could be stable with the Fermi level between about -0.4 and 1.5 eV on HSE06's scale below. No charge past ±4 was tried, nor past ±2 in a cell that differs from the clean one only by an O atom or an added H. r²SCAN relaxed the likeliest forms, and some that were built by rule, with the charge +1, 0, −1, −2, −3 or −4. In each charge that it held, it also relaxed any new form among the lowest two that another learned potential found from those forms and 32 or more distortions. That search had two rounds, whose starts and forms are counted together, repeats included. The second had more and other distortions, and handed up to twice as many forms to r²SCAN. HSE06 relaxed the lowest of them and further starts, with the charge +1, 0, −1, −2 or −3. Each charge's lowest state was then solved again, in every functional, with a free spin and a search for lower electronic states. A charge counts only if it stays at the defect. Its periodic images are removed by this study's own solution of Komsa and Pasquarello's model, with a Gaussian charge and a fitted dipole between layers of calculated permittivity, lined up at the far atoms. As a check, HSE06 relaxed each state again in a cell of twice the area, without that search. A layer's band edges are calculated apart, in the same functional on a k-mesh, and lined up by the potential at its inner atoms. They are the bulk material's, and lack a thin layer's confinement, though a monolayer's are those of the lone sheet. A crystal's have r²SCAN's shift from spin–orbit coupling, which nothing else has, and a glass's lie in the tails of its bands. No energy has vibrations or temperature.", "known_errors": "Against 10 measured levels of dangling bonds at Si and SiC under SiO₂, HSE06 was 0.58 eV off on average (28% of the gap). That failed our check, as it did no better between like cases than predicting no change. On Si its +1/0 levels were on average 0.31 eV too low (28%), and its 0/−1 levels 0.13 eV too high (12%). On SiC those of a C adatom over a second-layer C, which may not be the measured centre, were 2.01 eV too high (62%). Against 46 measured levels of main-group defects in bulk crystals, placed in the middle of such stacks' channels, HSE06 gave a value for 43, and was 0.13 eV off on average (7% of the gap). That missed our marks, but beat predicting no change between like cases. Against 24 measured levels of transition metals placed likewise, HSE06 was 0.18 eV off on average (13% of the gap). That passed our check. Against 7 measured valence offsets of heterojunctions, HSE06 was 0.12 eV off on average (23% of their size). That missed our marks, but beat predicting no change between like cases. HSE06's isotropic hyperfine couplings were a median of 22% from 9 measured ones. That missed our marks, but beat predicting no change between like cases. A 4×4 k-mesh moved r²SCAN's formation energies of seven defects by up to 0.03 eV (about 1%) in a stack on Si that is 12 Å wide, and a Si vacancy's by 0.18 eV (about 5%) in one of 11 Å. The search for forms had one round unless the method says two, and it can miss a lower one, above all in a glass. After one round, a harder search put some charge over 0.1 eV lower in r²SCAN in 18 of 70 random defects, by 0.55 eV on average (19% of those formation energies) and up to 1.3. After two, a third round did so in 8 of 50 others, by 0.47 eV on average (23% of those formation energies) and up to 1.0. A state with fewer than two unpaired electrons had our DFT code's light search for lower electronic states, and its standard one lowered none of 180 such states. In 139 defects, VASP's r²SCAN levels on the same structures differed by 0.02 eV on average (0.8% of the first layer's HSE06 gap).", "notes": ["In HSE06's charge +1, 0 and −1 a neighbouring P has moved into the vacant site and left its own, which makes another defect. So a level between such a charge and another joins two different defects.", "A cell of twice the area moves HSE06's energy of charge −1 by +0.17 eV, so the values aren't converged to better than that."], "conventions": "Edges, levels and orbitals count from each functional's own valence edge of GaAs, where that layer comes nearest to the defect. A formation energy has the Fermi level there, and exchanges atoms with α-Ga. A solid element has its r²SCAN structure, a dense k-mesh, and no spin unless it's Cr, Mn, Fe, Co or Ni. A hybrid's energy for a metal is a doubtful zero, as the program often warned there of an unstable state, and its search lowered Co and Ni by 0.1 to 0.3 eV an atom. Atoms keep their numbers in the clean stack. The near atoms' places count from the defect's centre, with z across the layers. Each is at its periodic image nearest that, so a bond may cross the cell's edge. An IAO charge is an atom's charge in our DFT code's intrinsic atomic orbitals. A distortion includes any shift of whole layers against each other, which so small a cell can exaggerate.", "the_site_in_the_clean_stack_in_HSE06": {"atoms": [{"atom": "Ga151", "bonds_angstrom": ["P 2.388", "P 2.388", "P 2.388", "P 2.388"], "bond_angles_degrees": [106.9, 107.5, 107.5, 107.5, 113.8, 113.8], "iao_charge": 0.16}], "distances_between_its_neighbours_angstrom": [3.84, 3.85, 3.85, 3.85, 4.0, 4.0]}, "band_edges_eV": {"HSE06": {"GaAs": {"valence": 0.0, "conduction": 1.25}, "In₀.₅Ga₀.₅P": {"valence": -0.36, "conduction": 1.4}}, "HISS": {"GaAs": {"valence": 0.0, "conduction": 1.62}, "In₀.₅Ga₀.₅P": {"valence": -0.39, "conduction": 1.76}}, "TASK": {"GaAs": {"valence": 0.0, "conduction": 1.56}, "In₀.₅Ga₀.₅P": {"valence": -0.33, "conduction": 1.78}}, "r²SCAN": {"GaAs": {"valence": 0.0, "conduction": 0.85}, "In₀.₅Ga₀.₅P": {"valence": -0.31, "conduction": 1.05}}, "G₀W₀ from HSE06, in the bulk crystal, on HSE06's scale, with no like correction to the defect's levels": {"known_error": "G₀W₀'s edges aren't shown to be better than the hybrids'. It has no vertex terms or vibrations, its gap of Si is 1.41 eV, or 26% over the 1.12 measured at room temperature, and a start from r²SCAN made seven crystals' gaps 6 to 15% narrower.", "GaAs": {"valence": -0.58, "conduction": 0.91}, "In₀.₅Ga₀.₅P": {"valence": -0.95, "conduction": 1.04}}}, "lowest held charges as the Fermi level rises through the gap of GaAs": {"HSE06": ["+1", "−3"], "HISS": ["+1", "−3"], "TASK": ["+1", "−2", "−3"], "r²SCAN": ["+1", "−3"]}, "charge_transition_levels": [{"charges": "+1/0", "eV": {"HSE06": 0.99, "HISS": 1.2, "TASK": 0.86, "r²SCAN": 0.71}, "against GaAs": {"in the gap": ["HSE06", "HISS", "TASK", "r²SCAN"]}, "in_HSE06": {"both_charges_can_be_the_lowest": false, "mass_weighted_distortion_angstrom_root_u": 4.7, "from the edges of GaAs, eV": {"over_valence": 0.99, "under_conduction": 0.26}, "from the edges of In₀.₅Ga₀.₅P, eV": {"over_valence": 1.34, "under_conduction": 0.42}, "at the fixed atoms of charge +1": {"vertical_level_eV": 1.43, "relaxation_energy_eV": 0.44}, "at the fixed atoms of charge 0": {"vertical_level_eV": 0.63, "relaxation_energy_eV": 0.35}, "eV in a cell of twice the area": 0.9}}, {"charges": "+1/−3", "eV": {"HSE06": 0.75, "HISS": 0.9, "TASK": 0.6, "r²SCAN": 0.49}, "against GaAs": {"in the gap": ["HSE06", "HISS", "TASK", "r²SCAN"]}, "in_HSE06": {"both_charges_can_be_the_lowest": true, "mass_weighted_distortion_angstrom_root_u": 17.2, "note": "The two charges differ in their bonds, so the distortion and any relaxation energy include that rebonding, which may have a barrier.", "from the edges of GaAs, eV": {"over_valence": 0.75, "under_conduction": 0.5}, "from the edges of In₀.₅Ga₀.₅P, eV": {"over_valence": 1.1, "under_conduction": 0.65}, "eV in a cell of twice the area": 0.71}}, {"charges": "0/−1", "eV": {"HSE06": 0.93, "HISS": 1.19, "TASK": 0.93, "r²SCAN": 0.7}, "against GaAs": {"in the gap": ["HSE06", "HISS", "TASK", "r²SCAN"]}, "in_HSE06": {"both_charges_can_be_the_lowest": false, "mass_weighted_distortion_angstrom_root_u": 25.7, "note": "The two charges differ in their bonds, so the distortion and any relaxation energy include that rebonding, which may have a barrier.", "from the edges of GaAs, eV": {"over_valence": 0.93, "under_conduction": 0.32}, "from the edges of In₀.₅Ga₀.₅P, eV": {"over_valence": 1.29, "under_conduction": 0.47}, "at the fixed atoms of charge 0": {"vertical_level_eV": 1.53, "relaxation_energy_eV": 0.6}, "at the fixed atoms of charge −1": {"vertical_level_eV": 0.64, "relaxation_energy_eV": 0.29}, "eV in a cell of twice the area": 1.04}}, {"charges": "−1/−2", "eV": {"HSE06": 0.48, "HISS": 0.46, "TASK": -0.01, "r²SCAN": 0.09}, "against GaAs": {"in the gap": ["HSE06", "HISS", "r²SCAN"], "under the valence edge": ["TASK"]}, "in_HSE06": {"both_charges_can_be_the_lowest": false, "mass_weighted_distortion_angstrom_root_u": 20.1, "note": "The two charges differ in their bonds, so the distortion and any relaxation energy include that rebonding, which may have a barrier.", "from the edges of GaAs, eV": {"over_valence": 0.48, "under_conduction": 0.77}, "from the edges of In₀.₅Ga₀.₅P, eV": {"over_valence": 0.83, "under_conduction": 0.93}, "at the fixed atoms of charge −2": {"vertical_level_eV": 0.05, "relaxation_energy_eV": 0.42}, "eV in a cell of twice the area": 0.38}}, {"charges": "−2/−3", "eV": {"HSE06": 0.6, "HISS": 0.77, "TASK": 0.61, "r²SCAN": 0.46}, "against GaAs": {"in the gap": ["HSE06", "HISS", "TASK", "r²SCAN"]}, "in_HSE06": {"both_charges_can_be_the_lowest": false, "from the edges of GaAs, eV": {"over_valence": 0.6, "under_conduction": 0.65}, "from the edges of In₀.₅Ga₀.₅P, eV": {"over_valence": 0.96, "under_conduction": 0.8}, "at the fixed atoms of charge −2": {"vertical_level_eV": 0.77, "relaxation_energy_eV": 0.17}, "at the fixed atoms of charge −3": {"vertical_level_eV": 0.46, "relaxation_energy_eV": 0.14}, "eV in a cell of twice the area": 0.52}}], "U = E(q+1) + E(q−1) − 2E(q), in eV, by q": {"0": {"HSE06": -0.06, "HISS": -0.01, "TASK": 0.08, "r²SCAN": -0.02}, "−1": {"HSE06": -0.45, "HISS": -0.73, "TASK": -0.94, "r²SCAN": -0.61}, "−2": {"HSE06": 0.12, "HISS": 0.31, "TASK": 0.61, "r²SCAN": 0.37}}, "charge_states": [{"charge": "+1", "formation_energy_eV": {"HSE06": 2.88, "HISS": 3.23, "r²SCAN": 3.07}, "in_HSE06": {"net_spin_moment_mu_B": 0, "atoms": [{"atom": "P159", "bonds_angstrom": {"P156": 2.252, "Ga167": 2.446, "In145": 2.544, "In161": 2.587}, "bond_angles_degrees": [105.0, 105.4, 108.9, 110.6, 111.6, 114.8], "iao_charge": -0.14, "iao_charge_in_the_clean_stack": -0.23}, {"atom": "P156", "bonds_angstrom": {"P139": 2.237, "P159": 2.252, "P144": 2.26}, "bond_angles_degrees": [106.6, 106.9, 108.1], "iao_charge": 0.12, "iao_charge_in_the_clean_stack": -0.23}, {"atom": "P144", "bonds_angstrom": {"P156": 2.26, "Ga136": 2.449, "In129": 2.556, "In146": 2.583}, "bond_angles_degrees": [104.5, 105.0, 109.2, 110.9, 111.7, 114.7], "iao_charge": -0.14, "iao_charge_in_the_clean_stack": -0.23}, {"atom": "P139", "bonds_angstrom": {"P156": 2.237, "Ga135": 2.404, "In147": 2.585, "In131": 2.587}, "bond_angles_degrees": [100.3, 107.5, 108.1, 109.8, 110.5, 119.1], "iao_charge": -0.14, "iao_charge_in_the_clean_stack": -0.23}, {"atom": "In148", "bonds_angstrom": {"P158": 2.576, "P142": 2.592, "P140": 2.628, "In163": 2.976}, "bond_angles_degrees": [98.2, 99.5, 100.0, 100.5, 101.0, 149.0], "iao_charge": 0.16, "iao_charge_in_the_clean_stack": 0.3}, {"atom": "In163", "bonds_angstrom": {"P174": 2.568, "P157": 2.589, "P171": 2.623, "In148": 2.976}, "bond_angles_degrees": [98.4, 100.1, 100.4, 100.7, 102.9, 146.8], "iao_charge": 0.17, "iao_charge_in_the_clean_stack": 0.3}, {"atom": "Ga168", "bonds_angstrom": {"P172": 2.301, "P176": 2.315, "P160": 2.32}, "bond_angles_degrees": [116.0, 117.5, 117.9], "iao_charge": 0.24, "iao_charge_in_the_clean_stack": 0.15}], "distances_across_the_defect_angstrom": {"P156–P139": 2.24, "P159–P156": 2.25, "P156–P144": 2.26, "P159–P139": 3.6, "P144–P139": 3.61, "P159–P144": 3.65}, "new_bonds_angstrom": {"P139–P156": 2.24, "P144–P156": 2.26, "In148–In163": 2.98, "P156–P159": 2.25}, "broken_bonds_angstrom": {"In148–P156": 3.75, "P156–In163": 3.8, "P156–Ga168": 4.5}, "largest_move_of_a_host_atom_angstrom": {"within 5 Å": 2.45, "beyond": 0.2}, "localised_orbitals": [{"eV": 1.48, "spin": "both", "filling": 0.0, "share_on_the_near_atoms": 0.5, "largest_shares": {"P156": 0.09, "Ga168": 0.07, "P144": 0.07, "P159": 0.06}}], "included_correction_for_periodic_images_eV": 0.04, "near_atoms_angstrom": {"P156": [-0.04, 0.08, -0.05], "P144": [1.29, -1.2, -1.36], "P159": [1.28, 1.37, 1.23], "P139": [-1.16, 1.46, -1.41], "In148": [-2.72, -2.5, 0.43], "In163": [-2.76, -0.41, 2.55], "Ga136": [-0.04, -2.73, -2.73], "Ga167": [-0.06, 2.74, 2.75], "In146": [2.82, -2.74, 0.04], "In161": [2.8, -0.04, 2.77], "In131": [-2.81, 0.02, -2.79], "In147": [-2.82, 2.81, 0.03], "In129": [2.89, 0.12, -2.87], "In145": [2.86, 2.9, -0.06], "Ga135": [0.07, 2.94, -2.85], "P140": [-1.34, -4.02, -1.21], "Ga168": [0.16, -3.14, 3.09], "P171": [-1.36, 1.22, 4.05], "P176": [1.27, -1.46, 4.22], "P160": [1.31, -4.25, 1.41], "P142": [-4.28, -1.4, -1.32], "P157": [-4.3, 1.34, 1.43], "P158": [-4.35, -4.24, 1.42], "P174": [-4.39, -1.48, 4.22], "P172": [-1.37, -4.35, 4.32]}}, "change of HSE06's formation energy in a cell of twice the area, eV": 0.15, "higher_forms_without_the_electronic_search": {"r²SCAN": [{"eV_higher": 0.21, "net_spin_moment_mu_B": 0, "new_bonds_angstrom": {"In129–In146": 2.95, "P139–P144": 2.27, "P144–P156": 2.27, "P144–P159": 2.24}, "broken_bonds_angstrom": {"In129–P144": 3.81, "Ga136–P144": 4.56, "P144–In146": 3.76}}]}}, {"charge": "0", "formation_energy_eV": {"HSE06": 3.86, "HISS": 4.43, "r²SCAN": 3.78}, "in_HSE06": {"net_spin_moment_mu_B": 1, "atoms": [{"atom": "P159", "bonds_angstrom": {"P156": 2.252, "Ga167": 2.448, "In145": 2.545, "In161": 2.601}, "bond_angles_degrees": [104.7, 106.2, 108.1, 110.4, 111.5, 115.2], "iao_charge": -0.14, "iao_charge_in_the_clean_stack": -0.23}, {"atom": "P156", "bonds_angstrom": {"P139": 2.244, "P159": 2.252, "P144": 2.261}, "bond_angles_degrees": [106.5, 107.0, 107.7], "iao_charge": 0.13, "iao_charge_in_the_clean_stack": -0.23}, {"atom": "P144", "bonds_angstrom": {"P156": 2.261, "Ga136": 2.442, "In129": 2.551, "In146": 2.599}, "bond_angles_degrees": [104.3, 106.0, 109.2, 110.7, 111.6, 114.5], "iao_charge": -0.14, "iao_charge_in_the_clean_stack": -0.23}, {"atom": "P139", "bonds_angstrom": {"P156": 2.244, "Ga135": 2.401, "In131": 2.584, "In147": 2.591}, "bond_angles_degrees": [100.5, 107.4, 107.9, 109.5, 110.7, 119.1], "iao_charge": -0.14, "iao_charge_in_the_clean_stack": -0.23}, {"atom": "Ga168", "bonds_angstrom": {"P172": 2.384, "P176": 2.401, "P160": 2.416}, "bond_angles_degrees": [105.7, 106.5, 107.5], "iao_charge": -0.01, "iao_charge_in_the_clean_stack": 0.15}, {"atom": "In148", "bonds_angstrom": {"P158": 2.582, "P142": 2.613, "P140": 2.64, "In163": 2.924}, "bond_angles_degrees": [97.7, 99.1, 99.4, 101.1, 101.6, 149.1], "iao_charge": 0.16, "iao_charge_in_the_clean_stack": 0.3}, {"atom": "In163", "bonds_angstrom": {"P174": 2.572, "P157": 2.604, "P171": 2.631, "In148": 2.924}, "bond_angles_degrees": [98.1, 100.5, 100.6, 100.7, 102.4, 147.0], "iao_charge": 0.19, "iao_charge_in_the_clean_stack": 0.3}], "distances_across_the_defect_angstrom": {"P156–P139": 2.24, "P159–P156": 2.25, "P156–P144": 2.26, "P159–P139": 3.6, "P144–P139": 3.62, "P159–P144": 3.64}, "new_bonds_angstrom": {"P139–P156": 2.24, "P144–P156": 2.26, "In148–In163": 2.92, "P156–P159": 2.25}, "broken_bonds_angstrom": {"In148–P156": 3.72, "P156–In163": 3.77, "P156–Ga168": 4.09}, "largest_move_of_a_host_atom_angstrom": {"within 5 Å": 2.43, "beyond": 0.23}, "hirshfeld_spins": {"Ga168": 0.35, "In148": 0.08, "P160": 0.07, "P176": 0.06}, "hyperfine_couplings_MHz": [{"atom": "Ga168", "isotope": "Ga-69", "isotropic": 2127.9, "principal_values": [2055.9, 2056.9, 2270.9]}, {"atom": "In148", "isotope": "In-115", "isotropic": 709.0, "principal_values": [681.1, 697.3, 748.6]}, {"atom": "In163", "isotope": "In-115", "isotropic": 188.8, "principal_values": [167.8, 178.3, 220.4]}, {"atom": "P176", "isotope": "P-31", "isotropic": 153.1, "principal_values": [134.1, 137.2, 188.1]}], "localised_orbitals": [{"eV": 0.67, "spin": "up", "filling": 1.0, "share_on_the_near_atoms": 0.47, "largest_shares": {"Ga168": 0.28, "In148": 0.08, "P160": 0.07, "P176": 0.06}}, {"eV": 1.56, "spin": "down", "filling": 0.0, "share_on_the_near_atoms": 0.47, "largest_shares": {"Ga168": 0.25, "In148": 0.08, "P176": 0.05, "P160": 0.05}}, {"eV": 1.61, "spin": "up", "filling": 0.0, "share_on_the_near_atoms": 0.47, "largest_shares": {"P156": 0.1, "P144": 0.08, "P139": 0.06, "P159": 0.05}}, {"eV": 1.62, "spin": "down", "filling": 0.0, "share_on_the_near_atoms": 0.46, "largest_shares": {"P156": 0.1, "P144": 0.08, "P139": 0.05, "P159": 0.05}}], "included_correction_for_periodic_images_eV": -0.01, "near_atoms_angstrom": {"P156": [-0.04, 0.07, -0.04], "P144": [1.29, -1.2, -1.35], "P159": [1.28, 1.36, 1.24], "P139": [-1.17, 1.46, -1.4], "In148": [-2.72, -2.47, 0.45], "In163": [-2.75, -0.42, 2.53], "Ga136": [-0.04, -2.72, -2.72], "Ga167": [-0.06, 2.74, 2.75], "In146": [2.8, -2.78, 0.07], "In131": [-2.82, 0.02, -2.77], "In161": [2.78, -0.07, 2.81], "In147": [-2.82, 2.82, 0.05], "Ga168": [-0.15, -2.85, 2.82], "In129": [2.87, 0.12, -2.85], "In145": [2.86, 2.9, -0.04], "Ga135": [0.07, 2.94, -2.83], "P140": [-1.34, -4.01, -1.19], "P171": [-1.35, 1.21, 4.04], "P176": [1.26, -1.5, 4.22], "P160": [1.29, -4.23, 1.46], "P142": [-4.31, -1.4, -1.33], "P157": [-4.31, 1.35, 1.43], "P158": [-4.33, -4.24, 1.43], "P172": [-1.3, -4.32, 4.3], "P174": [-4.37, -1.49, 4.23]}}, "change of HSE06's formation energy in a cell of twice the area, eV": 0.06, "higher_forms_without_the_electronic_search": {"r²SCAN": [{"eV_higher": 0.03, "net_spin_moment_mu_B": 1, "new_bonds_angstrom": {"In131–In147": 2.93, "P139–P144": 2.27, "P139–P156": 2.24, "P139–P159": 2.27}, "broken_bonds_angstrom": {"In131–P139": 3.84, "Ga135–P139": 4.13, "P139–In147": 3.68}}, {"eV_higher": 0.98, "net_spin_moment_mu_B": 3}, {"eV_higher": 1.01, "net_spin_moment_mu_B": 1}]}}, {"charge": "−1", "formation_energy_eV": {"HSE06": 4.79, "HISS": 5.62, "r²SCAN": 4.48}, "in_HSE06": {"net_spin_moment_mu_B": 0, "atoms": [{"atom": "P159", "bonds_angstrom": {"P139": 2.265, "Ga167": 2.444, "In161": 2.546, "In145": 2.606}, "bond_angles_degrees": [103.3, 106.1, 109.8, 110.1, 111.8, 115.0], "iao_charge": -0.15, "iao_charge_in_the_clean_stack": -0.23}, {"atom": "P156", "bonds_angstrom": {"P139": 2.238, "Ga168": 2.4, "In163": 2.589, "In148": 2.602}, "bond_angles_degrees": [100.3, 106.4, 108.6, 109.3, 112.4, 118.3], "iao_charge": -0.14, "iao_charge_in_the_clean_stack": -0.23}, {"atom": "P144", "bonds_angstrom": {"P139": 2.26, "Ga136": 2.46, "In146": 2.562, "In129": 2.593}, "bond_angles_degrees": [105.4, 106.2, 109.0, 109.9, 111.3, 114.5], "iao_charge": -0.14, "iao_charge_in_the_clean_stack": -0.23}, {"atom": "P139", "bonds_angstrom": {"P156": 2.238, "P144": 2.26, "P159": 2.265}, "bond_angles_degrees": [106.2, 107.5, 108.2], "iao_charge": 0.13, "iao_charge_in_the_clean_stack": -0.23}, {"atom": "In131", "bonds_angstrom": {"P142": 2.537, "P125": 2.595, "P124": 2.626, "In147": 2.849}, "bond_angles_degrees": [98.3, 102.0, 102.2, 104.0, 111.9, 134.4], "iao_charge": 0.12, "iao_charge_in_the_clean_stack": 0.3}, {"atom": "Ga135", "bonds_angstrom": {"P143": 2.394, "P123": 2.422, "P127": 2.502, "In147": 2.791}, "bond_angles_degrees": [98.2, 103.0, 103.4, 107.5, 108.6, 134.1], "iao_charge": -0.05, "iao_charge_in_the_clean_stack": 0.15}, {"atom": "In147", "bonds_angstrom": {"P141": 2.643, "P155": 2.729, "Ga135": 2.791, "In131": 2.849, "P157": 2.873}, "iao_charge": 0.13, "iao_charge_in_the_clean_stack": 0.3}], "distances_across_the_defect_angstrom": {"P156–P139": 2.24, "P144–P139": 2.26, "P159–P139": 2.26, "P156–P144": 3.6, "P159–P156": 3.63, "P159–P144": 3.66}, "new_bonds_angstrom": {"In131–In147": 2.85, "Ga135–In147": 2.79, "P139–P144": 2.26, "P139–P156": 2.24, "P139–P159": 2.26}, "broken_bonds_angstrom": {"In131–P139": 3.85, "Ga135–P139": 4.03, "P139–In147": 3.55}, "largest_move_of_a_host_atom_angstrom": {"within 5 Å": 2.45, "beyond": 0.26}, "localised_orbitals": [{"eV": 0.69, "spin": "both", "filling": 1.0, "share_on_the_near_atoms": 0.48, "largest_shares": {"Ga135": 0.16, "In131": 0.15, "In147": 0.1, "P143": 0.05}}], "included_correction_for_periodic_images_eV": 0.0, "near_atoms_angstrom": {"P139": [-0.02, -0.06, 0.07], "P144": [1.28, -1.38, -1.23], "P159": [1.33, 1.2, 1.37], "P156": [-1.16, -1.45, 1.42], "In147": [-2.36, 2.47, -0.8], "In131": [-2.87, 0.25, -2.51], "Ga167": [-0.02, 2.74, 2.71], "Ga136": [-0.08, -2.76, -2.74], "In129": [2.75, 0.1, -2.78], "In163": [-2.82, 0.03, 2.74], "Ga135": [-0.26, 2.97, -2.57], "In145": [2.83, 2.79, -0.05], "In148": [-2.82, -2.84, -0.03], "Ga168": [0.09, -2.93, 2.84], "In146": [2.89, -2.89, 0.06], "In161": [2.91, -0.11, 2.88], "P155": [-1.32, 4.01, 1.2], "P124": [-1.38, -1.26, -4.06], "P127": [1.12, 1.54, -4.08], "P157": [-4.16, 1.49, 1.21], "P140": [-1.3, -4.29, -1.39], "P143": [1.36, 4.3, -1.41], "P142": [-4.4, -1.46, -1.41], "P141": [-4.27, 4.18, -1.44], "P123": [-1.31, 4.35, -4.27], "P125": [-4.4, 1.44, -4.23]}}, "change of HSE06's formation energy in a cell of twice the area, eV": 0.17, "higher_forms_without_the_electronic_search": {"HSE06": [{"eV_higher": 0.25, "net_spin_moment_mu_B": 2}, {"eV_higher": 0.28, "net_spin_moment_mu_B": 2}], "r²SCAN": [{"eV_higher": 0.07, "net_spin_moment_mu_B": 2}, {"eV_higher": 0.12, "net_spin_moment_mu_B": 0, "new_bonds_angstrom": {"P139–P159": 2.28, "P144–P159": 2.25, "In145–In161": 2.87, "P156–P159": 2.28, "In161–Ga167": 2.8}, "broken_bonds_angstrom": {"In145–P159": 3.74, "P154–In161": 2.97, "P159–In161": 3.48, "P159–Ga167": 4.03}}]}}, {"charge": "−2", "formation_energy_eV": {"HSE06": 5.27, "HISS": 6.08, "r²SCAN": 4.57}, "in_HSE06": {"net_spin_moment_mu_B": 1, "atoms": [{"atom": "P159", "bonds_angstrom": {"Ga167": 2.327, "In145": 2.491, "In161": 2.495}, "bond_angles_degrees": [99.0, 102.9, 103.9], "iao_charge": -0.31, "iao_charge_in_the_clean_stack": -0.23}, {"atom": "P156", "bonds_angstrom": {"Ga168": 2.327, "In148": 2.491, "In163": 2.495}, "bond_angles_degrees": [99.0, 102.9, 103.8], "iao_charge": -0.31, "iao_charge_in_the_clean_stack": -0.23}, {"atom": "P144", "bonds_angstrom": {"Ga136": 2.336, "In129": 2.498, "In146": 2.528}, "bond_angles_degrees": [102.2, 107.0, 108.9], "iao_charge": -0.22, "iao_charge_in_the_clean_stack": -0.23}, {"atom": "P139", "bonds_angstrom": {"Ga135": 2.336, "In131": 2.498, "In147": 2.528}, "bond_angles_degrees": [102.3, 107.1, 109.0], "iao_charge": -0.22, "iao_charge_in_the_clean_stack": -0.23}], "distances_across_the_defect_angstrom": {"P159–P156": 3.47, "P156–P144": 3.59, "P159–P139": 3.6, "P144–P139": 3.62, "P159–P144": 3.83, "P156–P139": 3.84}, "largest_move_of_a_host_atom_angstrom": {"within 5 Å": 0.21, "beyond": 0.05}, "hirshfeld_spins": {"P139": 0.3, "P144": 0.29, "P141": 0.05, "P138": 0.05}, "hyperfine_couplings_MHz": [{"atom": "P139", "isotope": "P-31", "isotropic": 408.9, "principal_values": [293.2, 295.7, 637.9]}, {"atom": "P144", "isotope": "P-31", "isotropic": 404.0, "principal_values": [291.2, 293.7, 627.0]}, {"atom": "In147", "isotope": "In-115", "isotropic": -55.8, "principal_values": [-71.3, -68.3, -27.6]}, {"atom": "In146", "isotope": "In-115", "isotropic": -53.8, "principal_values": [-69.3, -66.4, -25.6]}], "localised_orbitals": [{"eV": -0.06, "spin": "up", "filling": 1.0, "share_on_the_near_atoms": 0.35, "largest_shares": {"P144": 0.09, "P139": 0.06, "P159": 0.05, "P156": 0.04}}, {"eV": -0.01, "spin": "down", "filling": 1.0, "share_on_the_near_atoms": 0.57, "largest_shares": {"P156": 0.2, "P159": 0.18, "In148": 0.04, "In145": 0.04}}, {"eV": 0.0, "spin": "up", "filling": 1.0, "share_on_the_near_atoms": 0.61, "largest_shares": {"P159": 0.19, "P156": 0.17, "P139": 0.04, "P144": 0.04}}, {"eV": 0.1, "spin": "down", "filling": 1.0, "share_on_the_near_atoms": 0.58, "largest_shares": {"P144": 0.12, "P139": 0.12, "P159": 0.1, "P156": 0.09}}, {"eV": 0.72, "spin": "down", "filling": 0.0, "share_on_the_near_atoms": 0.7, "largest_shares": {"P139": 0.26, "P144": 0.25, "P138": 0.05, "P141": 0.05}}], "included_correction_for_periodic_images_eV": 0.15, "near_atoms_angstrom": {"P156": [-1.13, -1.31, 1.33], "P159": [1.13, 1.31, 1.33], "P144": [1.19, -1.36, -1.41], "P139": [-1.19, 1.36, -1.41], "In146": [2.75, -2.76, 0.01], "In147": [-2.75, 2.76, 0.01], "In148": [-2.75, -2.77, 0.11], "In145": [2.75, 2.77, 0.11], "In161": [2.74, 0.08, 2.79], "In163": [-2.74, -0.08, 2.79], "In129": [2.79, -0.03, -2.79], "In131": [-2.79, 0.03, -2.79], "Ga168": [-0.09, -2.8, 2.78], "Ga167": [0.09, 2.8, 2.79], "Ga136": [0.03, -2.83, -2.81], "Ga135": [-0.03, 2.83, -2.81], "P140": [-1.31, -4.24, -1.4]}}, "change of HSE06's formation energy in a cell of twice the area, eV": 0.07, "higher_forms_without_the_electronic_search": {"r²SCAN": [{"eV_higher": 1.16, "net_spin_moment_mu_B": 1, "new_bonds_angstrom": {"In131–In147": 2.86, "Ga135–In147": 2.8, "P139–P156": 2.24, "P139–P159": 2.22}, "broken_bonds_angstrom": {"In131–P139": 3.83, "Ga135–P139": 3.92, "P139–In147": 3.02}}, {"eV_higher": 1.2, "net_spin_moment_mu_B": 1, "new_bonds_angstrom": {"P144–P159": 2.24, "In145–In161": 2.86, "P156–P159": 2.23, "In161–Ga167": 2.79}, "broken_bonds_angstrom": {"In145–P159": 3.76, "P154–In161": 2.98, "P159–In161": 2.96, "P159–Ga167": 3.93}}]}}, {"charge": "−3", "formation_energy_eV": {"HSE06": 5.87, "HISS": 6.85, "r²SCAN": 5.02}, "in_HSE06": {"net_spin_moment_mu_B": 0, "atoms": [{"atom": "P159", "bonds_angstrom": {"Ga167": 2.322, "In161": 2.485, "In145": 2.494}, "bond_angles_degrees": [99.1, 102.8, 105.1], "iao_charge": -0.29, "iao_charge_in_the_clean_stack": -0.23}, {"atom": "P156", "bonds_angstrom": {"Ga168": 2.323, "In163": 2.485, "In148": 2.494}, "bond_angles_degrees": [99.1, 102.8, 105.1], "iao_charge": -0.29, "iao_charge_in_the_clean_stack": -0.23}, {"atom": "P144", "bonds_angstrom": {"Ga136": 2.314, "In129": 2.481, "In146": 2.484}, "bond_angles_degrees": [100.0, 104.8, 105.4], "iao_charge": -0.31, "iao_charge_in_the_clean_stack": -0.23}, {"atom": "P139", "bonds_angstrom": {"Ga135": 2.314, "In131": 2.481, "In147": 2.484}, "bond_angles_degrees": [100.0, 104.8, 105.4], "iao_charge": -0.31, "iao_charge_in_the_clean_stack": -0.23}], "distances_across_the_defect_angstrom": {"P159–P156": 3.46, "P156–P144": 3.52, "P159–P139": 3.53, "P144–P139": 3.58, "P156–P139": 3.77, "P159–P144": 3.77}, "largest_move_of_a_host_atom_angstrom": {"within 5 Å": 0.21, "beyond": 0.06}, "localised_orbitals": [{"eV": 0.21, "spin": "both", "filling": 1.0, "share_on_the_near_atoms": 0.59, "largest_shares": {"P156": 0.2, "P159": 0.17, "In148": 0.04, "In145": 0.04}}, {"eV": 0.26, "spin": "both", "filling": 1.0, "share_on_the_near_atoms": 0.56, "largest_shares": {"P159": 0.11, "P144": 0.1, "P139": 0.1, "P156": 0.09}}, {"eV": 0.51, "spin": "both", "filling": 1.0, "share_on_the_near_atoms": 0.64, "largest_shares": {"P139": 0.21, "P144": 0.21, "P138": 0.05, "P141": 0.05}}], "included_correction_for_periodic_images_eV": 0.33, "near_atoms_angstrom": {"P156": [-1.14, -1.3, 1.34], "P159": [1.14, 1.3, 1.34], "P139": [-1.16, 1.36, -1.33], "P144": [1.16, -1.36, -1.33], "In148": [-2.74, -2.76, 0.1], "In145": [2.74, 2.76, 0.1], "In129": [2.75, -0.09, -2.75], "In131": [-2.75, 0.09, -2.75], "In163": [-2.75, -0.08, 2.78], "In161": [2.75, 0.08, 2.78], "In147": [-2.76, 2.78, -0.06], "In146": [2.76, -2.78, -0.06], "Ga168": [-0.08, -2.8, 2.76], "Ga167": [0.08, 2.8, 2.76], "Ga135": [-0.09, 2.82, -2.77], "Ga136": [0.09, -2.82, -2.77], "P140": [-1.3, -4.24, -1.41]}}, "change of HSE06's formation energy in a cell of twice the area, eV": 0.0}], "charges_tried_and_not_held": {"r²SCAN": {"−4": "an electron lay in the stack's own empty states, wholly or in part"}}, "agreement_of_the_functionals": {"formation_energies_of_one_sign": "5 of 5"}, "run_times": ["r²SCAN relaxation in our DFT code (192 atoms): 93 s on 16 vCPUs (AMD EPYC).", "search of the defect's forms with the learned potential PET-MAD, 2 runs (191 atoms): 162 to 165 s each on 16 vCPUs (Intel Xeon).", "r²SCAN single point with a search for lower states in our DFT code (192 atoms): 129 s on 32 vCPUs (AMD EPYC).", "r²SCAN rough single points on the proposed forms in our DFT code, 7 runs (191 atoms): 221 to 257 s each on 16 vCPUs (AMD EPYC 9755, Intel Xeon 6975P-C).", "r²SCAN relaxation in our DFT code, 54 runs (191 to 192 atoms): 11 to 34 s each on one H100.", "relaxations with a learned potential, and not DFT, 10 runs (191 atoms): 4 to 12 s each on one shared H100.", "r²SCAN single point with a search for lower states in our DFT code, 6 runs (191 atoms): 14 to 36 s each on one H100.", "HSE06 relaxation in our DFT code (192 atoms): 200 s on 32 vCPUs (AMD EPYC).", "HSE06 single point with a search for lower states in our DFT code (192 atoms): 57 s on one H200.", "HSE06 relaxation in our DFT code, 13 runs (191 to 384 atoms): 17 to 235 s each on one H100.", "HSE06 single point with a search for lower states in our DFT code, 12 runs (191 atoms): 47 to 111 s each on one H100.", "HISS single point with a search for lower states in our DFT code, 5 runs (191 atoms): 63 to 87 s each on one H100.", "HISS single point with a search for lower states in our DFT code (192 atoms): 77 s on one H200.", "TASK single point with a search for lower states in our DFT code, 5 runs (191 atoms): 14 to 17 s each on one H100.", "TASK single point with a search for lower states in our DFT code (192 atoms): 100 s on 32 vCPUs (AMD EPYC)."]}